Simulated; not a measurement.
{"formula": "Ca2Mg3H10", "space_group": "C2/m", "property": "spin–orbit splittings at the band edges", "method": {"name": "r²SCAN with spin–orbit coupling", "program": "dft", "known_error": "In our tests on 11 semiconductors with no atom heavier than tellurium, r²SCAN's split-off energies were typically 5% under the measured ones (in Carrier and Wei, arXiv:cond-mat/0403409), while its gaps are usually too narrow, and its spin splittings have had only one test against measurement (Sakano et al., arXiv:1205.3005)."}, "notes": ["The bands, and so the gap, were made self-consistent with spin–orbit coupling, with no atom moved.", "The crystal has an inversion, which with time reversal keeps every level twofold, so no band's spins are split.", "Coordinates of k are in the reciprocal axes of the conventional cell.", "The remaining notes are on the crystal's structure and ground state.", "The gap in r²SCAN is typically 20 to 30% too narrow, by our tests."], "values": {"r²SCAN_gap_without_the_coupling_eV": 3.04, "r²SCAN_gap_with_the_coupling_eV": 3.04, "valence_top_at": "near k = (0.96, 0.26, 0.01)", "conduction_bottom_at": "zone-boundary point k = (0, 0, 0.5)", "valence_spin_splitting_meV": 0, "valence_spin_splitting_coefficient_α_eV_Å": 0, "conduction_spin_splitting_meV": 0, "conduction_spin_splitting_coefficient_α_eV_Å": 0}, "structure": {"cell": {"a": 17.043, "b": 5.564, "c": 7.071, "beta": 110.32}, "sites": [["Ca", "4i", 0.1175, 0, 0.7188], ["Ca", "4i", 0.2232, 0, 0.3246], ["Mg", "4g", 0, 0.2406, 0], ["Mg", "4i", 0.3234, 0, 0.9722], ["Mg", "4i", 0.4233, 0, 0.549], ["H", "4e", 0.25, 0.25, 0], ["H", "4h", 0, 0.2603, 0.5], ["H", "4i", 0.0075, 0, 0.1937], ["H", "4i", 0.2567, 0, 0.6988], ["H", "4i", 0.3627, 0, 0.2571], ["H", "4i", 0.4816, 0, 0.8213], ["H", "8j", 0.117, 0.2206, 0.0413], ["H", "8j", 0.1559, 0.2486, 0.4807]], "relaxed_in": "r²SCAN", "starting_structure": "a calculated one from the Alexandria database"}, "ground_state": {"method": "r²SCAN", "program": "dft", "energy_above_hull_meV_per_atom": 41, "magnetic_order": "none"}, "notes_on_the_results": {"notes": ["Without the coupling, neither edge is a threefold level that lies clear of the other bands, so no split-off energy is given."]}, "run_times": {"this_property": ["r²SCAN+SOC single point with band energies (30 atoms, 36 k-points, with a search for the band edges over many further k-points): 19 s on 16 vCPUs (Intel Xeon)."]}}